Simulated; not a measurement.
{"material": "amorphous Ge₄₆Se₅₄", "family": "selector and phase-change alloys", "design": {"base": "Ge", "second": "Se", "second_percent": 54, "third": null, "third_percent": 0, "fourth": null, "fourth_percent": 0}, "nominal_atomic_percent": {"Ge": 46.0, "Se": 54.0}, "method": "One cell of this glass, which learned potentials quenched from the melt and DFT then relaxed. One cell's values scatter about the glass's. The melts were cooled under a load, which was chosen to bring six trial glasses near their measured densities. So fast a quench leaves more disorder than a real glass has, and the composition may really crystallise or unmix. VASP then calculated the cells in r²SCAN+rVV10 at one k-point, without spin. A cell counts as relaxed if no force is over 0.15 eV/Å. A learned potential proposes how the ions follow a strain or a field, and directions in which it slides are pinned. That can leave one cell's modulus a fifth too high. The moduli are Voigt's averages, an upper bound. Neighbours are counted within 0.4 Å of the sum of their covalent radii but not across four-membered rings, and their means are over the atoms. The mean bond length averages each kind of bond's median. The formation energy is from the elements' crystals and molecules, whose runs had their own cutoff and k-meshes, with no correction. The electrons' responses are plain r²SCAN's. The spectrum is of independent electrons on a finer mesh, with the empty bands raised by HSE06's shift. Tauc's line is fitted where α is 100,000 to 400,000 per cm. The index is at 1550 nm, from that spectrum alone. The index leaves out the defects' absorption, below the Tauc gap or under 0.25 eV in r²SCAN. A nearly gapless cell's index can be a fifth from the others'.", "check_against_measurements": {"summary": "Against measurements on chalcogenide films and glasses, this method's mean error, and its root-mean-square error in a change, were: density 3% low and 4% (32 cases, and 1 with no value); Young's modulus 14% low and 20% (32 cases); index 7% high and 11% (18 cases); dielectric constant κ 4% high and 24% (8 cases, and 2 with no value); Tauc gap 22% low and 29% (27 cases). Over amorphous materials of all sorts, they were 1% high and 2% for 50 bond lengths, and 1% high and 13% for 53 coordination numbers. Between like materials the Tauc gap did no better than predicting no change. There were too few cases to judge dielectric constant κ. No formation energy or thermal conductivity was compared.", "properties": {"density": {"bar": "met", "least_change_taken_as_resolved": "10%"}, "Young's modulus": {"bar": "missed, with an error in a change of 20%, against a bar of 13% and 44% for predicting no change", "least_change_taken_as_resolved": "22%"}, "refractive index": {"bar": "missed, with an error in a change of 11%, against a bar of 3.5% and 22% for predicting no change", "least_change_taken_as_resolved": "13%"}, "mean bond length": {"bar": "missed, with an error in a change of 2.7% among films, against a bar of 2% and 22% for predicting no change", "least_change_taken_as_resolved": "4%"}, "mean coordination number": {"bar": "missed, with an error in a change of 13% (15% among films), against a bar of 10% and 69% for predicting no change", "least_change_taken_as_resolved": "17%"}}, "failed": {"Tauc gap, between like materials": "an error in a change of 29%, against a bar of 9% and 24% for predicting no change"}}, "atoms_in_the_cell": {"Ge": 46, "Se": 54}, "density_g_per_cm3": 4.64, "youngs_modulus_gpa": 22.643, "mean_coordination": 2.92, "mean_bond_length_angstrom": 2.493, "formation_energy_ev_per_atom": -0.138, "bulk_modulus_gpa": 17.662, "shear_modulus_gpa": 8.802, "failures": [], "structure_from_the_learned_potential": {"cubic_cell_side_angstrom": 13.885, "positions_angstrom": {"Ge": [[3.926, 4.749, 9.706], [3.685, 8.183, 9.846], [6.488, 3.264, 0.716], [5.735, 0.566, 12.839], [12.702, 8.887, 11.712], [3.412, 8.396, 6.374], [7.735, 13.826, 7.459], [5.268, 11.537, 0.876], [6.588, 9.614, 11.181], [12.678, 0.643, 2.491], [8.501, 4.232, 3.681], [7.475, 4.97, 11.544], [8.852, 9.14, 2.537], [6.032, 11.959, 10.681], [10.447, 2.588, 3.43], [3.369, 0.231, 6.823], [7.261, 1.409, 11.02], [12.47, 12.998, 7.718], [0.436, 2.499, 12.94], [1.597, 11.9, 2.433], [2.998, 8.804, 2.559], [2.571, 5.549, 11.847], [10.807, 6.378, 10.753], [7.954, 6.41, 2.116], [12.684, 5.429, 12.096], [11.751, 11.099, 3.762], [8.075, 5.938, 7.856], [8.733, 11.995, 13.529], [8.073, 12.741, 4.886], [13.327, 4.683, 1.586], [11.716, 1.858, 10.434], [9.657, 8.376, 4.777], [10.538, 5.939, 7.239], [2.4, 3.591, 6.26], [7.157, 9.954, 7.704], [9.917, 2.582, 6.959], [12.582, 12.544, 10.917], [6.45, 10.081, 2.742], [2.578, 6.417, 4.927], [1.128, 10.249, 8.97], [0.418, 10.214, 5.55], [12.375, 11.898, 0.394], [9.085, 7.488, 12.308], [4.03, 2.151, 3.62], [4.226, 12.714, 4.788], [11.116, 8.024, 1.17]], "Se": [[4.468, 6.634, 8.188], [13.131, 10.116, 2.091], [9.751, 5.944, 0.449], [10.256, 1.035, 5.242], [9.584, 11.57, 2.9], [7.952, 3.85, 6.188], [0.284, 13.752, 0.837], [3.839, 13.325, 2.511], [1.671, 6.883, 2.749], [8.245, 12.761, 11.203], [8.351, 8.976, 9.784], [10.475, 0.957, 1.662], [1.858, 1.546, 5.149], [5.716, 13.346, 8.78], [0.998, 8.418, 7.173], [4.264, 12.676, 12.135], [4.449, 2.257, 0.033], [0.034, 11.128, 12.414], [11.218, 0.11, 12.173], [6.089, 11.09, 4.985], [8.962, 11.657, 7.056], [3.655, 10.342, 8.955], [6.997, 13.457, 0.821], [5.209, 8.048, 2.903], [11.769, 7.335, 8.756], [6.087, 3.695, 9.87], [7.738, 7.977, 6.195], [9.494, 4.489, 10.105], [7.179, 9.955, 13.484], [12.911, 2.852, 3.467], [9.639, 1.138, 8.819], [0.731, 5.169, 5.845], [5.405, 1.093, 5.465], [0.587, 4.252, 10.978], [5.016, 7.957, 11.77], [2.573, 10.153, 0.71], [13.449, 7.192, 13.567], [1.55, 3.768, 0.853], [12.991, 13.051, 4.372], [5.985, 5.53, 0.945], [1.589, 7.478, 10.558], [8.226, 2.91, 12.955], [11.814, 3.879, 7.329], [13.72, 0.354, 9.656], [0.958, 12.064, 7.194], [11.642, 11.194, 9.291], [7.097, 2.379, 2.845], [4.245, 4.546, 5.063], [2.742, 10.293, 4.462], [10.604, 9.438, 13.041], [12.023, 3.556, 13.5], [10.909, 6.352, 4.854], [11.419, 9.807, 5.708], [2.818, 2.926, 8.47]]}}, "structure_relaxed_by_dft": {"cubic_cell_side_angstrom": 13.962, "positions_angstrom": {"Ge": [[3.898, 4.801, 9.714], [3.665, 8.278, 9.917], [6.565, 3.257, 0.747], [5.745, 0.554, 12.937], [12.739, 8.92, 11.812], [3.445, 8.485, 6.411], [7.786, 0.006, 7.493], [5.359, 11.562, 0.817], [6.591, 9.666, 11.268], [12.763, 0.707, 2.47], [8.592, 4.207, 3.722], [7.455, 4.984, 11.6], [8.943, 9.136, 2.564], [6.016, 12.017, 10.711], [10.531, 2.547, 3.55], [3.482, 0.316, 6.893], [7.211, 1.402, 11.076], [12.468, 12.953, 7.748], [0.541, 2.533, 12.992], [1.589, 11.946, 2.433], [3.012, 8.896, 2.524], [2.506, 5.612, 11.849], [10.822, 6.427, 10.833], [8.044, 6.401, 2.202], [12.738, 5.418, 12.105], [11.808, 11.215, 3.757], [8.181, 5.919, 7.9], [8.811, 12.108, 13.579], [8.089, 12.803, 4.872], [13.369, 4.757, 1.514], [11.761, 1.883, 10.487], [9.723, 8.451, 4.838], [10.635, 5.971, 7.276], [2.485, 3.593, 6.179], [7.235, 10.015, 7.817], [9.98, 2.578, 7.037], [12.576, 12.613, 10.99], [6.529, 10.127, 2.703], [2.606, 6.5, 5.006], [1.089, 10.274, 9.02], [0.434, 10.313, 5.584], [12.429, 12.024, 0.395], [9.13, 7.551, 12.438], [4.079, 1.926, 3.56], [4.263, 12.679, 4.92], [11.214, 8.01, 1.258]], "Se": [[4.487, 6.751, 8.23], [13.176, 10.218, 2.065], [9.818, 5.936, 0.52], [10.397, 0.987, 5.376], [9.609, 11.625, 2.937], [8.027, 3.834, 6.202], [0.297, 13.889, 0.821], [3.917, 13.367, 2.612], [1.636, 7.027, 2.855], [8.225, 12.847, 11.25], [8.365, 8.93, 9.895], [10.522, 0.995, 1.711], [1.934, 1.49, 5.133], [5.757, 13.416, 8.779], [1.021, 8.458, 7.166], [4.255, 12.775, 12.175], [4.491, 2.252, 0.107], [13.957, 11.229, 12.488], [11.236, 0.135, 12.239], [6.176, 11.095, 4.982], [8.979, 11.78, 7.081], [3.619, 10.457, 9.041], [7.047, 13.507, 0.822], [5.225, 8.111, 2.881], [11.828, 7.369, 8.826], [6.053, 3.721, 9.897], [7.821, 8.038, 6.286], [9.498, 4.533, 10.167], [7.247, 10.032, 13.54], [12.992, 2.884, 3.478], [9.7, 1.165, 8.923], [0.788, 5.186, 5.908], [5.499, 1.07, 5.503], [0.558, 4.293, 10.914], [4.971, 8.054, 11.875], [2.521, 10.234, 0.679], [13.546, 7.174, 13.577], [1.559, 3.872, 0.845], [13.043, 13.177, 4.37], [6.076, 5.531, 1.025], [1.56, 7.558, 10.597], [8.23, 2.865, 12.976], [11.88, 3.892, 7.387], [13.7, 0.311, 9.667], [0.942, 12.126, 7.275], [11.597, 11.23, 9.409], [7.234, 2.336, 2.852], [4.26, 4.652, 5.01], [2.76, 10.398, 4.43], [10.689, 9.456, 13.179], [12.141, 3.529, 13.524], [10.999, 6.424, 4.919], [11.523, 9.891, 5.709], [2.929, 2.912, 8.402]]}}, "run_times": ["melt and quench on a learned NEP in LAMMPS, and an anneal on PET-MAD-S 1.6, 6 runs (100 atoms): 756 to 1,267 s each on 4 vCPUs (AMD EPYC, Intel Xeon).", "r²SCAN+rVV10 relaxation in VASP, 6 runs (100 atoms): 321 to 1,048 s each on 16 vCPUs (AMD EPYC, Intel Xeon).", "r²SCAN response to a field in VASP, 4 runs (100 atoms): 1,077 to 2,839 s each on 16 vCPUs (AMD EPYC, Intel Xeon).", "r²SCAN+rVV10 force constants in VASP, 4 runs (100 atoms): 495 to 800 s each on 16 vCPUs (AMD EPYC).", "r²SCAN+rVV10 elastic constants in VASP, 6 runs (100 atoms): 774 to 1,300 s each on 16 vCPUs (AMD EPYC, Intel Xeon).", "HSE06 levels in VASP, 4 runs (100 atoms): 120 to 231 s each on 16 vCPUs (AMD EPYC, Intel Xeon).", "r²SCAN optical spectrum in VASP, 4 runs (100 atoms): 420 to 1,286 s each on 16 vCPUs (AMD EPYC, Intel Xeon)."]}